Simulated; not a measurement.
{"formula": "La2Rh3IrGa4", "space_group": "P-4m2", "property": "optical response and colour of a metal", "method": {"name": "r²SCAN", "program": "dft", "known_error": "In our tests on 21 metals, its reflectance near 633 nm missed the measured one by 4 percentage points in the median, but by 19 to 28 in copper, TiN and AuAl₂, and in an earlier test by 38 in VN."}, "notes": ["The spectrum is that of independent particles, without local fields or spin–orbit coupling. The free electrons' damping isn't calculated, but taken as 0.1 eV. The transitions between bands are smeared by 0.1 eV, and their lifetimes, which would smooth peaks and dips, are left out.", "A reflectance is a flat surface's at normal incidence, and the colour is that of its mirror reflection in daylight. They and ε are means over polarisations. The film is free-standing and has that mean ε, and the sunlight is AM1.5G. The sphere is far smaller than the wavelength, and a value for a range is a mean over photon energy. The dip is the lowest clear local minimum from 390 to 750 nm, and its place is only rough.", "r²SCAN misplaces the f levels of La, so the transitions from or to them are unreliable.", "The lowest plasmon is taken as the first energy at which ε₁ rises through zero with an ε₂ under 2, or under 5 if that zero is sharp. The strongest peak of energy loss can lie far higher. Over 8 eV ε₁ often grazes zero, so the plasmon can be many eV wide, and another zero could have counted. Its energy hasn't been tested against measurement."], "structure": {"cell": {"a": 4.331, "c": 10.05}, "sites": [["La", "2g", 0, 0.5, 0.2387], ["Rh", "1a", 0, 0, 0], ["Rh", "2g", 0, 0.5, 0.6259], ["Ir", "1b", 0.5, 0.5, 0], ["Ga", "1c", 0.5, 0.5, 0.5], ["Ga", "1d", 0, 0, 0.5], ["Ga", "2g", 0, 0.5, 0.8761]], "relaxed_in": "r²SCAN", "starting_structure": "a calculated one from the Alexandria database"}, "values": {"unscreened_plasma_energy_of_free_electrons_eV": 3.72, "least_unscreened_plasma_energy_over_polarisations_eV": 2.78, "polarisation_of_plasmon_and_onset": "across c", "lowest_plasmon_eV": 13.43, "interband_onset_eV": null, "reflectance_percent": {"450 nm": 55, "550 nm": 57, "633 nm": 52, "650 nm": 53}, "permittivity_at_633_nm": {"ε1": 0.21, "ε2": 19}, "dip_in_reflectance": {"wavelength_nm": 630, "reflectance_percent": 52}, "interband_ε2": {"0.5 eV": 53, "0.75 eV": 46, "1 eV": 38, "1.25 eV": 34, "1.5 eV": 27, "2 eV": 19, "3 eV": 12, "5 eV": 6.3}, "colour_CIELAB": {"L*": 79, "a*": -3, "b*": 1, "C*": 3}, "sunlight_absorbed_by_an_opaque_piece_percent": 40, "daylight_through_a_10_nm_film_percent": 22, "width_of_hyperbolic_range_eV": 0.0, "absorption_of_a_small_sphere_in_water_um2_per_um3": {"400 to 700 nm": 16, "700 to 1350 nm": 5.1}, "mean_interband_ε2_from_800_to_2500_nm": 39}, "ground_state": {"method": "r²SCAN", "program": "dft", "energy_above_hull_meV_per_atom": 12, "magnetic_order": "none"}, "notes_on_the_results": {"notes": ["The free electrons' plasma energy is 3.72 eV (4.1 across c and 2.8 along c). The plasmon is given for light polarised across c, where the crystal conducts best. That polarisation's ε₁ first rises through zero at 0.96 eV, but with an ε₂ of 31 that is too damped to count as a plasmon. The lowest zero that is sharp, or has little loss, is the plasmon at 13.43 eV.", "For light polarised across c, the ε₂ of the transitions between bands is already over 1 at 0.3 eV, the lowest energy that is looked at, so no onset is given. A clear window, in which it stays under 1 just above the plasmon, is looked for only where the plasmon lies under 5 eV.", "At 633 nm, by axis, ε is −0.32 + 20i across c and 1.3 + 16i along c. Depending on the polarisation, it reflects 54% across c and 49% along c, a contrast of 5 points.", "The absorption of a small sphere of it in water has no strong, clear peak between 0.5 and 5 eV, but rises to 76 μm² per μm³ by 5 eV. The sphere's plasmon needs ε₁ near −3.5 and a small ε₂.", "From 5.35 eV to 7.74 eV, ε₁ is negative for one polarisation and positive for another, and that is the widest of several such stretches. But to count as hyperbolic it has to be larger in size than ε₂ in both, and no such range is 0.05 eV wide. Within that stretch it comes nearest at 6.80 eV, where ε is 0.89 + 5.3i across c and −1.1 + 5.4i along c.", "The remaining notes are on the crystal's structure and ground state.", "Another structure of this formula, one built by analogy with a form of La₂Rh₃IrGe₄, in space group P-4m2 too but with its atoms arranged differently, lies 12 meV per atom below the crystal."]}, "run_times": {"this_property": ["r²SCAN single point with independent-particle optics (10 atoms, 294 k-points, 147-point k-mesh for the optics, 175 bands, k·p interpolation between the k-points): 2.1 min on 4 vCPUs (AMD EPYC)."]}}